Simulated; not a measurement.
{"film": "amorphous Sc₂O₃", "guest": "Ca", "method": "Plane-wave PAW DFT in our DFT code, at Γ, in fixed periodic cells with one added atom of the guest. Many starts were proposed by a learned potential, and r²SCAN found every structure here, with a cutoff of 330 eV, coarse grids and a held total spin. Energies are single points at those structures, with a free spin and the program's search for lower electronic states, in r²SCAN, r²SCAN+rVV10 and PBEsol at 570 eV, and in HSE06 and DD-PBE0 at 510 eV. (The cutoffs are smooth, and the program's warnings quote their upper ends, 10% higher.) Another method may prefer another site, spin or path than r²SCAN's. DD-PBE0 is PBE0 with 1/ε∞ of exact exchange, here 0.23. A full shell with a wide gap was tested for a magnetic state only in r²SCAN. There is no spin–orbit coupling, and no thermal or zero-point term. A cell's highest filled and lowest empty Kohn–Sham levels are given where they lie at the guest, shifted for its images, which can put them outside the gap.", "cells": "The film is modelled by 6 periodic cells, with no surface, which were chosen from 11 for a low energy and a wide gap. First the learned potential PET-MAD-S 1.6 quenched them from the melt at a median rate of about 300 K/ps, with springs to keep hot anions from pairing. r²SCAN, in an earlier build of our DFT code, then aged each by keeping whichever of over 100 local disturbances lowered it, and r²SCAN+rVV10 relaxed it to zero stress. This record uses 2 of them.", "check_against_measurements": "We found no measured energy of solution or charge level to check these against. Ten ions' bonds in silica, two silicate glasses and As₂Se₃ were a mean of 3.7% from those in X-ray absorption, and mostly too long, which missed our mark of 3%. The measured ions have compensating charges nearby, which these lack, and six are in a glass of another composition.", "known_errors": "Cells scatter by a median 0.14 eV, and in 10 trials another seed's first search moved the stablest energy by a mean of 0.15 eV (each about 6% of a typical one), and at worst by 0.65 eV. In cells four times as large, 9 energies at charge +1 moved by a mean of 0.02 eV (about 1%), 16 at +2 by 0.10 eV (2%), and 10 at higher charges by 0.25 eV (5%), and at worst by 0.53 eV. About a tenth of charged sites have a potential that is centred away from the guest, and can be further off. VASP's r²SCAN, at the same structures, differed from 21 energies of solution by a mean of 0.04 eV (1.5%). A search twice as hard found a site over 0.1 eV lower for 16 of 81 charges, and ended that much higher for 3. Real films have rarer and deeper sites, and other defects, than a few small cells do, and their density may differ.", "film_alone": {"atoms_in_a_cell": {"O": 63, "Sc": 42}, "density_g_per_cm3": 3.88, "r²SCAN_permittivity_at_Γ_as_a_median_of_three_cells": {"static": 20.17, "optical": 4.29}, "gap_at_Γ_eV": {"r²SCAN": 4.35, "r²SCAN+rVV10": 4.34, "PBEsol": 3.83, "HSE06": 5.58, "DD-PBE0": 6.14}}, "definitions": "An energy of solution is that of moving one atom from its own crystal (fcc Ca, relaxed in each semilocal method on a dense mesh), or from the vacuum, to the lowest site found in a cell. Any electrons go to or from the middle of that method's gap. A real contact sets another Fermi level, and each eV higher adds the charge × 1 eV, so a negative energy needn't mean that the metal dissolves. A charge is the whole cell's, and needn't be the guest's oxidation state. Its images are corrected by Kumagai and Oba's scheme. Charges from 0 to +2 were tried. A learned potential relaxed over 100 starts in a cell, in its voids and its bonds, and at each charge r²SCAN relaxed the lowest few and some others. In cell 1 r²SCAN also started from low sites found there for Mg, In and Mn. In cell 2 r²SCAN also started from low sites found there for Sn, Au and V. The guest replaces no atom, so a slow reaction with the film could end lower. A charge has values only if r²SCAN leaves no loose electron, hole or spin in the film in at least half of the cells, though the film's own bonds may take up or give a pair of electrons. A level under 0 or over the gap lies in a band. Two of the film's atoms count as bonded up to 0.33 Å over their covalent radii's sum, unless both are Si, Ge, B or P and they share two or more N, O or C neighbours. A bond is listed as broken or made only if their distance also changes by over 0.5 Å, and a metal's contacts with metals, Si or Ge aren't listed.", "stablest_charge_at_mid-gap": {"r²SCAN": "+2", "r²SCAN+rVV10": "+2", "PBEsol": "+2", "HSE06": "+2", "DD-PBE0": "+2"}, "its_mean_energy_of_solution_eV": {"from_its_crystal": {"r²SCAN": -3.95, "r²SCAN+rVV10": -4.18, "PBEsol": -3.77}, "from_the_free_atom": {"r²SCAN": -6.05, "r²SCAN+rVV10": -6.41, "PBEsol": -5.88, "HSE06": -5.61, "DD-PBE0": -5.62}}, "methods_agree_on": {"the_sign_from_its_crystal": true, "the_sign_from_the_free_atom": true}, "by_charge": {"+2": {"mean_from_its_crystal_eV": {"r²SCAN": -3.95, "r²SCAN+rVV10": -4.18, "PBEsol": -3.77}, "mean_from_the_free_atom_eV": {"r²SCAN": -6.05, "r²SCAN+rVV10": -6.41, "PBEsol": -5.88, "HSE06": -5.61, "DD-PBE0": -5.62}, "r²SCAN_lowest_sites": {"cell 1": {"from_its_crystal_eV": -3.84, "charge_correction_in_that_eV": 0.22, "film's_bonds_changed": {"broken": {"Sc–O": 10}, "made": {"Sc–O": 7}}, "neighbours_Å": "O 2.27, O 2.32, O 2.38, O 2.39, O 2.42, O 2.58, O 2.77", "guest's_Bader_charge_e": 1.56, "cell's_moment_μB": 0, "atoms_within_3.6_Å_of_the_guest_xyz": "O 0.25 -1.03 -2.01; O -0.25 -1.13 2.01; O 1.25 1.67 1.13; O 1.86 0.98 -1.14; O -2.36 -0.42 -0.32; O 2.21 -1.30 0.33; O -0.88 2.35 -1.17; Sc 1.13 2.75 -0.64; O 0.01 -3.15 0.05; Sc 1.47 -2.48 -1.27; Sc 3.08 0.56 0.63; Sc -2.42 1.06 -1.82; Sc -1.87 -2.30 1.35; Sc -1.09 0.41 3.14; Sc 1.82 0.01 -2.86; Sc 1.56 -2.35 1.92; O -1.99 1.95 1.98"}, "cell 2": {"from_its_crystal_eV": -4.06, "charge_correction_in_that_eV": 0.42, "film's_bonds_changed": {"broken": {"Sc–O": 39}, "made": {"Sc–O": 46}}, "neighbours_Å": "O 2.20, O 2.25, O 2.31, O 2.42, O 2.46, O 2.54", "guest's_Bader_charge_e": 1.57, "cell's_moment_μB": 0, "atoms_within_3.6_Å_of_the_guest_xyz": "O 1.31 -0.91 1.51; O -0.31 -1.81 -1.31; O 0.65 1.45 -1.68; O -1.87 1.53 0.07; O 0.86 1.99 1.16; O -1.55 -1.32 1.52; Sc -0.32 2.84 -0.43; O -2.72 -0.99 -0.89; Sc -2.97 0.00 0.89; Sc -1.59 -2.72 0.05; O 2.95 -0.70 -1.18; Sc 1.85 0.77 2.62; Sc 2.77 -1.97 0.53; Sc 2.62 1.23 -1.94; Sc -1.76 -1.30 -2.73"}}}}, "charges_with_no_value": {"0": "In r²SCAN an electron lies in the film, away from the guest, in most or all of the cells.", "+1": "In r²SCAN an electron lies in the film, away from the guest, in most or all of the cells."}, "doubts": ["Some of these results are doubtful; see the notes after them."], "notes_on_the_results": {"doubts": ["At charge +2 in cell 2, the film ends 2.04 eV lower in r²SCAN once the guest is taken out again, and that gain isn't counted."]}, "run_times": ["the guest's starting places, by geometry alone, 2 runs: 5 to 6 s each on 4 vCPUs (AMD EPYC 9755).", "relaxations with a learned potential, and not DFT, 12 runs (106 atoms): 4 to 26 s each on one shared H100.", "relaxations at each charge, in r²SCAN at the searches' cutoff, in our DFT code, 2 runs (106 atoms): 29 to 32 s each on one H100.", "relaxations at each charge, in r²SCAN at the searches' cutoff, in our DFT code, 4 runs (106 atoms): 1 to 277 s each on 4 vCPUs (AMD EPYC 9755).", "single points in r²SCAN, then r²SCAN+rVV10, then PBEsol, with the search for lower states, in our DFT code, 4 runs (105 to 106 atoms): 90 to 176 s each on 8 vCPUs (AMD EPYC, AMD EPYC 9755).", "single points in HSE06, then DD-PBE0, with the search for lower states, in our DFT code, 2 runs (105 atoms): 17 to 23 s each on one H200.", "relaxations of the film with the guest taken out, in r²SCAN at the searches' cutoff, in our DFT code, 3 runs (105 atoms): 85 to 188 s each on 4 vCPUs (AMD EPYC 9755).", "single points in r²SCAN, with the search for lower states, in our DFT code, 3 runs (105 atoms): 68 to 157 s each on 8 vCPUs (AMD EPYC 9755).", "single points in HSE06, then DD-PBE0, with the search for lower states, in our DFT code, 2 runs (106 atoms): 15 to 27 s each on one H100.", "the free atom in r²SCAN, in our DFT code (1 atoms): 54 s on 8 vCPUs (AMD EPYC).", "the free atom in r²SCAN+rVV10, in our DFT code (1 atoms): 56 s on 8 vCPUs (AMD EPYC).", "the free atom in PBEsol, in our DFT code (1 atoms): 7 s on 8 vCPUs (AMD EPYC).", "the free atom in HSE06, in our DFT code (1 atoms): 33 s on 8 vCPUs (AMD EPYC).", "the free atom in DD-PBE0, in our DFT code (1 atoms): 67 s on 8 vCPUs (Intel Xeon).", "the guest's own crystal, relaxed in r²SCAN, in our DFT code (1 atoms): 35 s on 8 vCPUs (AMD EPYC).", "the guest's own crystal, relaxed in r²SCAN+rVV10, in our DFT code (1 atoms): 47 s on 8 vCPUs (AMD EPYC).", "the guest's own crystal, relaxed in PBEsol, in our DFT code (1 atoms): 14 s on 8 vCPUs (AMD EPYC)."]}